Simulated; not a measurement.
{"formula": "La6RuSb2", "space_group": "P-62m", "property": "a calculation that gave no result", "of": {"calculation": "a Mössbauer calculation", "settings": {"element": "Ru"}}, "method": {"name": "a Mössbauer calculation, for the crystal as relaxed in r²SCAN+rVV10", "program": "dft"}, "notes": ["The remaining notes are on the crystal's structure and ground state.", "r²SCAN+rVV10 can give a metal moments that are too large, or that the real one lacks, and can choose the wrong order."], "caution": "The crystal's structure or ground state is in some doubt; see the notes after the results.", "structure": {"cell": {"a": 8.699, "c": 4.23}, "sites": [["La", "3f", 0.4109, 0, 0], ["La", "3g", 0.7653, 0, 0.5], ["Ru", "1a", 0, 0, 0], ["Sb", "2d", "1/3", "2/3", 0.5]], "relaxed_in": "r²SCAN+rVV10", "starting_structure": "a calculated one from the Alexandria database"}, "ground_state": {"method": "r²SCAN+rVV10", "program": "dft", "energy_above_hull_meV_per_atom": 56, "magnetic_order": "ferromagnetic"}, "notes_on_the_results": {"notes": ["The electrons settled in another state when they were calculated again.", "The remaining notes are on the crystal's structure and ground state.", "In its magnetic order, a distortion strains the crystal by up to 0.6% and shifts atoms by up to 0.06 Å, which is averaged out in the structure that is given."]}, "run_times": {"this_calculation": ["r²SCAN+rVV10 single point with electric field gradients, 3 runs (9 atoms, spin-polarised): from 3.3 min (660 k-points) to 13 min (1,440 k-points) on 16 vCPUs (AMD EPYC), summing to 24 min."]}}